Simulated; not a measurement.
{"material": "amorphous SiO₂/largely crystalline HfO₂ with an oxide layer of 50% Ga and 50% Tc", "family": "dipole layers between amorphous silica and largely crystalline hafnia", "design": {"dopant": "Ga", "codopant": "Tc", "share": 50}, "added_cations_1e14_per_cm2": {"Ga": 3.63, "Tc": 3.63}, "method": "Learned potentials made this structure. NEP89 quenched the two films, and PET-MAD relaxed them, and then, with every mass set to 25 u, melted the middle of the stack at 5000 K, held it at 3200 K for 4.5 ps, cooled it to 1400 K in 9 ps and then to 100 K, and relaxed it. r²SCAN at 500 eV (PAW, Γ point, dipole correction) then relaxed it for up to 12 steps, towards 0.12 eV/Å. Atoms tagged 0 stayed where the potentials put them, and those tagged 2 moved as one body. The undoped stacks' and crystalline oxides' values were calculated beforehand in the DFT code, with the same PAW files. A threshold shift is the vacuum step of a blank, which is the same stack with a layer of HfO₂, less this stack's. In trials with Tc alone, no chain of bonds joined the silica to the hafnia in 8 of 11 cells. The shift of such a cell is that of two separate faces with the oxide between them, and not of a bonded gate stack.", "check_against_measurements": "This method missed its check: for six elements, differences between mean shifts were 0.32 V off, where 0.25 was allowed and predicting no change gives 0.44. That supports a large change's direction, and not its size. The other quantities are unchecked. No measured shift was compared for Ga. No measured shift was compared for Tc.", "limits": "There is no silicon channel, gate metal or fixed charge, and the layer was put at the interface by hand. The potentials have no explicit long-range electrostatics. PET-MAD's energies favour large dipoles more than r²SCAN's do, so it probably exaggerates differences between layers. The slab's free faces can set its gap. The melt's height is fixed by an assumed volume for each oxide, which the added thickness mostly repeats.", "note": "This is one small glass. Its step scatters from glass to glass by 0.6 to 1.2 V, depending on the layer, so only the mean of many is a prediction. A state's shares are as the DFT code divides it among the atoms, and another division would give other shares.", "zero_of_the_shifts": "The blank only adds HfO₂ to HfO₂, which should shift nothing, yet its vacuum step lies 0.26 ± 0.05 V from that of the stack with no layer, for an unknown cause. So the zero of these shifts is unsure by about that much, and those from the blank were mostly more negative than the measured ones. This layer's mean shift is negative from the blank and positive from the stack with no layer, so the calculation doesn't show which way it moves a threshold.", "threshold_shift_of_all_cells_V": {"mean": -0.066, "standard_error": 0.079, "cells": 108, "mean_from_the_stack_with_no_layer": 0.228}, "r2SCAN": {"vacuum_step_hafnia_less_silica_eV": -1.65, "slab_gap_eV": 0.937, "highest_filled_state_shares": {"O": 0.95, "Si": 0.03, "Hf": 0.0, "Ga": 0.02, "Tc": 0.0}, "lowest_empty_state_shares": {"O": 0.46, "Si": 0.0, "Hf": 0.03, "Ga": 0.02, "Tc": 0.49}, "threshold_shift_V": 0.091, "largest_force_left_eV_per_angstrom": 0.109, "dopants": {"Ga": {"effective_coordination_number": 4.08, "oxygen_bond_angstrom": 1.864, "share_of_its_oxygens_on_Si": 0.47, "share_of_its_oxygens_on_Hf": 0.33}, "Tc": {"effective_coordination_number": 4.02, "oxygen_bond_angstrom": 1.74, "share_of_its_oxygens_on_Si": 0.06, "share_of_its_oxygens_on_Hf": 0.59}}, "Si_O_Si_bridges": 43, "oxygens_on_one_Si": 10, "O_O_bonds": 0}, "structure_from_the_learned_potentials": {"cell_angstrom": [10.5, 10.5, 31.0], "elements": "O O Si O O O O Si Si O O Si O O O Si O O Si Si Si O O Si O O O Si O O Si Si O O O O O Si Si O O O Si Si O O Si O O Si O O O O O O O O O Si O Si Si O O O O Si Si O O Si O Hf O Hf O Hf Hf O O Hf Hf O O O O Hf O O O O O O O Hf O Hf O Hf O Hf O O Hf O O Hf O O O Hf O Hf O O O O O Hf O O O Hf O O O O Hf Hf O Hf Hf Hf O O O Hf O O O O O Hf O O O Ga Ga Ga Tc O O O O O O O Ga O Tc O O O O Tc O O O O Tc O", "tags": "0111010001010011100100100000110011000100101011101110101000011010111101111122111211212222112221121111121221112222222211111211121212211212222112221111111111111111111111111111", "positions_angstrom": [[2.293, 9.936, 7.442], [7.726, 0.75, 10.444], [5.131, 7.602, 13.851], [2.57, 5.296, 11.163], [10.026, 10.475, 7.647], [6.47, 6.771, 13.464], [7.614, 9.796, 6.339], [3.198, 8.731, 6.848], [0.568, 2.601, 8.915], [4.734, 2.018, 13.33], [9.346, 1.275, 5.55], [4.907, 8.932, 11.103], [1.461, 1.271, 8.923], [9.196, 4.045, 5.682], [8.493, 5.123, 13.324], [6.203, 6.417, 10.048], [6.123, 4.243, 12.801], [6.15, 9.936, 8.494], [1.002, 10.329, 8.342], [9.446, 3.879, 12.911], [3.392, 6.002, 7.724], [3.493, 7.612, 8.001], [0.171, 4.509, 12.028], [0.441, 7.893, 6.048], [5.853, 1.203, 6.532], [0.282, 7.858, 7.689], [1.754, 5.787, 7.791], [6.083, 5.442, 6.99], [7.411, 5.919, 11.048], [5.278, 0.005, 10.809], [0.398, 6.431, 8.5], [9.341, 2.633, 6.471], [4.987, 5.637, 10.747], [3.981, 3.093, 10.748], [2.081, 8.043, 5.776], [0.166, 2.857, 7.373], [4.703, 9.292, 6.366], [3.815, 4.613, 10.336], [6.062, 10.117, 6.878], [10.09, 9.16, 5.466], [4.594, 4.196, 14.936], [6.029, 2.026, 8.993], [3.513, 5.415, 15.07], [9.2, 10.286, 6.242], [1.062, 9.393, 9.682], [1.231, 3.857, 9.637], [2.088, 9.428, 10.95], [9.614, 5.577, 7.904], [9.904, 0.631, 11.816], [5.476, 3.289, 13.917], [9.704, 2.322, 9.744], [6.267, 6.156, 8.433], [3.877, 6.583, 14.006], [4.55, 5.86, 6.523], [3.417, 8.566, 10.603], [10.116, 6.56, 5.536], [7.469, 5.895, 6.216], [5.995, 3.833, 6.994], [8.076, 2.392, 7.451], [6.32, 0.571, 9.688], [1.352, 9.139, 12.352], [9.087, 5.544, 6.327], [8.98, 1.623, 11.006], [3.85, 4.76, 8.694], [2.586, 0.468, 11.255], [10.186, 8.937, 18.775], [5.986, 7.993, 10.348], [1.044, 4.989, 10.79], [6.465, 2.39, 7.476], [8.558, 2.854, 12.012], [0.403, 6.328, 10.091], [7.103, 5.534, 12.618], [4.304, 7.581, 20.782], [8.182, 0.576, 21.355], [4.646, 0.49, 23.524], [8.137, 1.751, 25.103], [2.4, 9.24, 15.604], [0.99, 5.524, 21.084], [4.005, 8.699, 17.088], [6.384, 2.902, 25.532], [3.625, 6.072, 16.583], [4.392, 1.348, 18.167], [9.884, 4.337, 24.001], [9.055, 1.345, 19.696], [4.645, 5.739, 23.519], [9.89, 0.461, 25.477], [1.134, 0.495, 23.52], [4.64, 6.999, 25.1], [1.917, 5.303, 19.335], [5.334, 10.406, 16.777], [9.893, 8.152, 25.53], [8.141, 8.467, 23.717], [4.642, 8.466, 23.712], [4.542, 2.238, 20.009], [6.809, 4.883, 16.862], [4.638, 1.751, 25.103], [5.232, 8.366, 15.304], [4.535, 5.725, 21.423], [6.71, 2.771, 14.984], [9.185, 0.068, 18.299], [1.869, 2.102, 12.95], [1.135, 1.752, 25.102], [3.478, 3.035, 17.648], [1.134, 3.219, 23.71], [1.137, 7.002, 25.097], [9.718, 6.17, 20.126], [6.231, 4.619, 21.84], [8.193, 5.256, 21.131], [6.394, 0.461, 25.475], [4.637, 3.213, 23.708], [2.887, 5.71, 25.462], [9.89, 9.589, 24.004], [8.133, 5.745, 23.52], [2.886, 4.332, 23.998], [8.135, 3.218, 23.712], [1.129, 5.742, 23.517], [2.305, 1.77, 15.524], [2.852, 4.825, 21.843], [2.798, 8.09, 18.496], [9.413, 8.146, 20.36], [2.97, 0.113, 17.536], [2.888, 8.149, 25.528], [6.571, 1.828, 21.386], [4.698, 0.738, 21.465], [9.912, 4.48, 21.91], [6.388, 5.71, 25.476], [1.105, 7.584, 21.012], [6.388, 8.151, 25.534], [2.51, 8.776, 20.301], [6.393, 9.585, 24.006], [8.146, 0.494, 23.522], [3.428, 4.883, 18.231], [6.035, 8.558, 19.996], [6.386, 4.336, 24.003], [6.313, 9.824, 21.797], [9.885, 2.903, 25.53], [2.888, 0.46, 25.47], [8.139, 6.999, 25.104], [2.886, 2.901, 25.528], [4.631, 10.195, 19.67], [7.888, 0.367, 16.757], [1.14, 8.469, 23.706], [9.884, 5.711, 25.472], [2.891, 9.585, 24.003], [0.362, 0.541, 17.168], [1.092, 2.959, 20.34], [7.658, 4.048, 19.724], [6.093, 3.313, 20.266], [3.496, 1.881, 11.971], [0.949, 0.431, 12.654], [7.189, 3.273, 16.662], [4.887, 4.902, 19.595], [1.333, 0.199, 20.331], [7.731, 8.313, 16.131], [2.061, 4.772, 14.858], [3.224, 9.764, 21.894], [6.268, 2.328, 17.844], [6.983, 10.181, 14.265], [1.411, 3.206, 14.318], [10.108, 3.213, 14.224], [1.578, 0.25, 15.944], [2.758, 1.842, 22.017], [10.029, 1.681, 22.034], [7.838, 9.602, 19.659], [5.59, 8.104, 18.163], [1.147, 1.607, 21.359], [8.829, 3.072, 16.883], [0.511, 0.206, 14.568], [9.536, 9.504, 21.812], [4.92, 8.715, 12.71], [6.836, 9.702, 15.851], [7.42, 7.18, 20.704]]}, "structure_after_r2SCAN": {"cell_angstrom": [10.5, 10.5, 31.0], "elements": "O O Si O O O O Si Si O O Si O O O Si O O Si Si Si O O Si O O O Si O O Si Si O O O O O Si Si O O O Si Si O O Si O O Si O O O O O O O O O Si O Si Si O O O O Si Si O O Si O Hf O Hf O Hf Hf O O Hf Hf O O O O Hf O O O O O O O Hf O Hf O Hf O Hf O O Hf O O Hf O O O Hf O Hf O O O O O Hf O O O Hf O O O O Hf Hf O Hf Hf Hf O O O Hf O O O O O Hf O O O Ga Ga Ga Tc O O O O O O O Ga O Tc O O O O Tc O O O O Tc O", "tags": "0111010001010011100100100000110011000100101011101110101000011010111101111122111211212222112221121111121221112222222211111211121212211212222112221111111111111111111111111111", "positions_angstrom": [[2.293, 9.936, 7.442], [7.744, 0.752, 10.438], [5.127, 7.498, 13.756], [2.593, 5.31, 11.145], [10.026, 10.475, 7.647], [6.487, 6.707, 13.388], [7.614, 9.796, 6.339], [3.198, 8.731, 6.848], [0.568, 2.601, 8.915], [4.763, 1.987, 13.336], [9.346, 1.275, 5.55], [4.964, 8.914, 11.075], [1.461, 1.271, 8.923], [9.196, 4.045, 5.682], [8.552, 5.097, 13.311], [6.248, 6.399, 10.044], [6.209, 4.168, 12.764], [6.15, 9.936, 8.494], [1.002, 10.329, 8.342], [9.512, 3.848, 12.919], [3.392, 6.002, 7.724], [3.493, 7.612, 8.001], [0.242, 4.466, 12.042], [0.441, 7.893, 6.048], [5.853, 1.203, 6.532], [0.282, 7.858, 7.689], [1.754, 5.787, 7.791], [6.083, 5.442, 6.99], [7.463, 5.843, 11.002], [5.32, -0.004, 10.823], [0.398, 6.431, 8.5], [9.341, 2.633, 6.471], [5.016, 5.643, 10.751], [4.005, 3.108, 10.782], [2.081, 8.043, 5.776], [0.166, 2.857, 7.373], [4.703, 9.292, 6.366], [3.84, 4.619, 10.333], [6.062, 10.117, 6.878], [10.09, 9.16, 5.466], [4.726, 4.181, 14.934], [6.029, 2.026, 8.993], [3.579, 5.343, 15.026], [9.2, 10.286, 6.242], [1.091, 9.379, 9.668], [1.252, 3.845, 9.64], [2.159, 9.402, 10.894], [9.614, 5.577, 7.904], [9.932, 0.593, 11.794], [5.55, 3.245, 13.89], [9.711, 2.326, 9.752], [6.267, 6.156, 8.433], [3.876, 6.474, 13.906], [4.55, 5.86, 6.523], [3.488, 8.556, 10.528], [10.116, 6.56, 5.536], [7.469, 5.895, 6.216], [5.995, 3.833, 6.994], [8.076, 2.392, 7.451], [6.34, 0.572, 9.68], [1.438, 9.089, 12.299], [9.087, 5.544, 6.327], [9.004, 1.603, 11.005], [3.85, 4.76, 8.694], [2.638, 0.45, 11.201], [10.23, 8.76, 18.817], [6.073, 7.976, 10.37], [1.068, 4.982, 10.781], [6.465, 2.39, 7.476], [8.613, 2.82, 12.039], [0.408, 6.315, 10.094], [7.167, 5.475, 12.573], [4.21, 7.357, 20.692], [8.091, 0.333, 21.308], [4.536, 0.239, 23.454], [8.028, 1.501, 25.033], [2.425, 9.108, 15.539], [0.883, 5.21, 20.977], [3.959, 8.446, 17.027], [6.274, 2.652, 25.462], [3.672, 6.05, 16.52], [4.299, 1.169, 18.09], [9.774, 4.087, 23.93], [8.979, 1.12, 19.657], [4.536, 5.489, 23.448], [9.781, 0.211, 25.407], [1.025, 0.244, 23.449], [4.53, 6.749, 25.03], [1.795, 5.044, 19.208], [5.245, 10.223, 16.706], [9.784, 7.902, 25.46], [8.032, 8.217, 23.646], [4.533, 8.216, 23.641], [4.452, 2.014, 19.942], [6.894, 4.741, 16.857], [4.529, 1.501, 25.033], [5.214, 8.226, 15.229], [4.424, 5.51, 21.36], [6.785, 2.68, 14.949], [9.159, -0.158, 18.288], [1.921, 2.021, 12.956], [1.026, 1.502, 25.032], [3.467, 2.9, 17.577], [1.025, 2.968, 23.64], [1.028, 6.752, 25.026], [9.612, 5.923, 20.045], [6.114, 4.373, 21.77], [8.083, 5.031, 21.059], [6.285, 0.211, 25.404], [4.528, 2.963, 23.638], [2.778, 5.459, 25.392], [9.781, 9.339, 23.933], [8.024, 5.495, 23.449], [2.777, 4.082, 23.928], [8.026, 2.968, 23.642], [1.02, 5.492, 23.446], [2.271, 1.65, 15.569], [2.753, 4.607, 21.77], [2.763, 7.83, 18.431], [9.338, 7.9, 20.305], [2.852, -0.071, 17.532], [2.778, 7.899, 25.458], [6.482, 1.582, 21.309], [4.59, 0.489, 21.395], [9.778, 4.243, 21.845], [6.279, 5.459, 25.406], [1.05, 7.286, 20.94], [6.278, 7.901, 25.463], [2.389, 8.532, 20.222], [6.284, 9.334, 23.936], [8.036, 0.244, 23.451], [3.341, 4.754, 18.133], [5.955, 8.331, 19.941], [6.277, 4.086, 23.932], [6.219, 9.582, 21.724], [9.776, 2.653, 25.46], [2.778, 0.21, 25.4], [8.03, 6.749, 25.034], [2.777, 2.651, 25.458], [4.565, 9.978, 19.593], [7.817, 0.12, 16.758], [1.031, 8.219, 23.636], [9.775, 5.46, 25.402], [2.782, 9.335, 23.933], [0.273, 0.316, 17.08], [1.007, 2.804, 20.504], [7.527, 3.832, 19.638], [5.983, 3.086, 20.227], [3.55, 1.839, 11.953], [0.997, 0.371, 12.585], [7.207, 3.12, 16.655], [4.746, 4.698, 19.53], [1.224, 0.041, 20.379], [7.683, 8.134, 15.891], [2.154, 4.622, 14.904], [3.12, 9.504, 21.808], [6.198, 2.157, 17.729], [6.907, 10.126, 14.228], [1.452, 3.081, 14.35], [10.154, 3.181, 14.241], [1.561, 0.094, 15.909], [2.713, 1.571, 22.04], [9.878, 1.422, 22.048], [7.795, 9.341, 19.59], [5.571, 7.914, 18.078], [1.05, 1.394, 21.457], [8.828, 2.835, 16.923], [0.563, 0.074, 14.484], [9.447, 9.238, 21.764], [4.913, 8.668, 12.679], [6.765, 9.531, 15.774], [7.315, 6.947, 20.665]]}, "run_times": ["melt and quench of 2 cells with the learned potential PET-MAD, 64 runs (172 atoms): 3,094 to 6,171 s each on 4 vCPUs (AMD EPYC, Intel Xeon).", "r²SCAN relaxation, 128 runs (172 atoms): 133 to 1,219 s each on 16 vCPUs (AMD EPYC, Intel Xeon).", "HSE06 single point, 4 runs (172 atoms): 680 to 1,584 s each on 16 vCPUs (AMD EPYC, Intel Xeon)."]}